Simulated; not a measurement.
{"formula": "CsBa2Nb3O10", "space_group": "P4/mmm", "property": "band gap under pressure", "method": {"name": "r²SCAN, from cells of slightly less and more volume with the shape and atoms relaxed, at 0 K", "program": "dft", "known_error": "In our tests of r²SCAN on nine mostly stiff crystals without moments, the gap's dE/d ln V was on average 1.0 eV from the measured one and its dE/dP 7 meV per GPa, though a soft crystal's error per GPa can be many times that."}, "notes": ["The remaining notes are on the crystal's structure and ground state.", "The gap in r²SCAN is typically 20 to 30% too narrow, by our tests."], "structure": {"cell": {"a": 3.977, "c": 15.78}, "sites": [["Cs", "1a", 0, 0, 0], ["Ba", "2g", 0, 0, 0.3566], ["Nb", "1d", 0.5, 0.5, 0.5], ["Nb", "2h", 0.5, 0.5, 0.2101], ["O", "2e", 0, 0.5, 0.5], ["O", "2h", 0.5, 0.5, 0.0991], ["O", "2h", 0.5, 0.5, 0.3755], ["O", "4i", 0, 0.5, 0.2349]], "relaxed_in": "r²SCAN", "starting_structure": "a measured one from the Crystallography Open Database"}, "values": {"gap_slope_with_pressure_meV_per_GPa": -20.6, "gap_slope_with_log_volume_eV": 1.7, "least_direct_gap_slope_with_log_volume_eV": 1.56, "hydrostatic_bulk_modulus_GPa": 82.6}, "ground_state": {"method": "r²SCAN", "program": "dft", "energy_above_hull_meV_per_atom": 0, "band_gap_eV": 1.89, "magnetic_order": "none"}, "notes_on_the_results": {"notes": ["With 2% less and more volume (steps of 0.02 in ln V), and the shape and atoms relaxed, the pressure changes by +1.77 and −1.53 GPa, which is a bulk modulus of 82.6 GPa. Each 1% of volume changes a by 0.11% and c by 0.77%.", "The r²SCAN gap changes by −35 meV when squeezed and by +33 meV when stretched, so dE/d ln V is 1.70 eV and dE/dP is −20.6 meV per GPa.", "The least direct gap changes by −33 meV when squeezed and by +29 meV when stretched, so its dE/d ln V is 1.56 eV and its dE/dP is −18.9 meV per GPa."]}, "run_times": {"this_property": ["r²SCAN relaxation in a fixed cell, 5 runs (16 atoms, 196 k-points): from 12 s (3 steps) to 17 s (6 steps) on 16 vCPUs (AMD EPYC), summing to 71 s.", "r²SCAN single point with band energies, 3 runs (16 atoms, 32 k-points, bands at 30 k-points): 15 to 16 s each on 4 vCPUs (AMD EPYC), summing to 47 s.", "Together these used 22 vCPU-minutes."]}}